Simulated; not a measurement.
{"formula": "Mn2O3Br", "space_group": "Pnma", "property": "altermagnetism and spin splitting", "method": {"name": "r²SCAN+U (U = 1.7 eV on Mn)", "program": "dft", "known_error": "Its classing of a given order agreed with a second analysis for all 137 antiferromagnets in our tests, and r²SCAN overstated the largest splitting by 40% in the one metal that we set against photoemission (Yang et al., arXiv:2405.12575)."}, "notes": ["The remaining notes are on the crystal's structure and ground state.", "In our tests on oxides, the gap in r²SCAN with a U missed measured ones by 0.5 eV on average, and was about as often too wide as too narrow.", "r²SCAN+U can choose the wrong magnetic order, or give one to a crystal that really has none."], "values": {"is_altermagnet": true, "largest_spin_moment_within_a_sphere_μB": 3.39, "wave_type": "d", "mean_splitting_in_the_top_1_eV_of_filled_states_eV": 0.019, "mean_splitting_in_the_bottom_1_eV_of_empty_states_eV": 0.024, "largest_splitting_in_those_filled_states_eV": 0.177, "is_clearly_below_other_sorts_of_order": true, "best_other_order_less_best_altermagnet_meV_per_magnetic_atom": 6.6}, "structure": {"cell": {"a": 5.851, "b": 6.703, "c": 8.382}, "sites": [["Mn", "4a", 0, 0, 0], ["Mn", "4c", 0.1761, 0.25, 0.2492], ["O", "4c", 0.1704, 0.25, 0.0245], ["O", "8d", 0.0667, 0.5652, 0.7776], ["Br", "4c", 0.1457, 0.25, 0.5443]], "relaxed_in": "r²SCAN+U (U = 1.7 eV on Mn)", "starting_structure": "a calculated one from the Materials Project"}, "ground_state": {"method": "r²SCAN+U", "program": "dft", "energy_above_hull_meV_per_atom": 155, "magnetic_order": "antiferromagnetic"}, "notes_on_the_results": {"notes": ["In the calculated order, spins are opposed in all of the Mn1–Mn2 pairs at 2.87 Å and in all of the Mn2–Mn2 pairs at 2.93 Å. An element's sites are numbered as they come in the structure. The real crystal's pattern can be another.", "It is an altermagnet, of d-wave type. No translation or inversion takes one spin's atoms to the other's, but a twofold screw rotation does. So the two spins' bands are split, with a sign that changes across two surfaces through Γ. Of the orders that were searched, the best that isn't an altermagnet lies 6.8 meV per Mn higher. That compares the best order of each sort on the structure and k-points of the search's rougher runs, and so leaves out what each gains by relaxing. An order that alternates from cell to cell is no altermagnet. For each of the 7 distinct ways to double the cell, the one that is most like this order was also run, with no atom moved from this order's own relaxed structure. The lowest of those, which alternates across the (101) planes, lies 6.6 meV per Mn higher. The energy that is given for the best other order counts the lowest of the doubled cells too.", "The splittings leave out spin–orbit coupling, and are between each band and the same band of the other spin at its k-point. A mean splitting is over a mesh of 251 k-points that is skewed to keep off the planes where symmetry allows no splitting. The largest splitting found in the top 1 eV of the filled states is 0.18 eV, between −1.18 and −1.00 eV from the valence top, at a point near k = (0.17, 0.25, 0.16). Bands are paired in order of energy, which understates a splitting where they cross. Here k is in the reciprocal axes of the conventional cell."]}, "run_times": {"this_property": ["r²SCAN+U single point with band energies (24 atoms, 120 k-points, bands at 125 k-points, spin-polarised): 52 s on 16 vCPUs (AMD EPYC).", "r²SCAN+U single point, 8 runs (spin-polarised): from 13 s (24 atoms, 64 k-points) to 38 s (48 atoms, 32 k-points) on 16 vCPUs (AMD EPYC), summing to 3.5 min.", "Together these used 70 vCPU-minutes."]}}